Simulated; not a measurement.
{"formula": "Pd7O8", "space_group": "Pm-3", "property": "relaxed structure and formation energy", "method": {"name": "r²SCAN", "program": "dft", "known_error": "On oxides and halides in our tests, it missed measured formation enthalpies by 0.07 eV per atom and volumes by 1% on average. Its competing phases and elements may have used any of our builds. Put on one zero, their energies agreed within 0.13 meV per atom in nine of ten, but about one magnetic run in fifty ended in another state."}, "notes": ["A learned potential took the relaxation's first steps, and DFT finished it. No distortion of lower symmetry was looked for, except any that an order of spins or orbitals brings, so the crystal may be unstable against one.", "The hull is built from a list of measured and predicted phases of these elements, in the same method. Most of those were relaxed by a learned potential and then loosely by DFT, which in a few left the potential's cell as it was.", "In our tests the cohesive energies of 22 transition metals missed by 0.4 eV per atom on average, and a compound carries its elements' errors in proportion.", "The states at the Fermi level are averaged over about 0.1 eV.", "A label such as Pd1 counts that element's sites, in the structure's order.", "The formation energy is relative to fcc Pd (ferromagnetic in r²SCAN, unlike the real metal; the moments lower that metal by about 10 meV per Pd atom) and O₂ molecules.", "Our list of phases has no other structure of this formula, so none was compared.", "The relaxed crystal is itself among the listed phases, one from the Materials Project.", "Without a U, r²SCAN can turn an insulating oxide or halide with moments into a metal.", "r²SCAN can give a metal moments that are too large, or that the real one lacks, and can choose the wrong order."], "structure": {"cell": {"a": 5.673}, "sites": [["Pd", "1a", 0, 0, 0], ["Pd", "6f", 0.2529, 0, 0.5], ["O", "8i", 0.2361, 0.2361, 0.2361]], "relaxed_in": "r²SCAN", "before_relaxation": {"source": "a calculated one from the Materials Project", "space_group": "Pm-3", "cell": {"a": 5.756}, "sites": [["Pd", "1a", 0, 0, 0], ["Pd", "6f", 0.2558, 0, 0.5], ["O", "8i", 0.2353, 0.2353, 0.2353]]}}, "values": {"formation_energy_eV_per_atom": -0.488, "energy_above_hull_meV_per_atom": 73, "cohesive_energy_eV_per_atom": 3.92, "band_gap_eV": 0.0, "states_at_fermi_level_per_eV_per_atom": 0.3, "unenhanced_sommerfeld_coefficient_mJ_per_K2_per_mol_of_atoms": 0.72, "density_g_per_cm3": 7.94, "volume_Å3_per_atom": 12.17, "magnetic_order": "ferromagnetic", "kind_of_order_is_decided_in_this_method": true, "net_moment_μB_per_formula_unit": 3.36, "dimensions_of_bonding": 3, "is_polar": false, "nearest_neighbours_Å": {"Pd–O": 2.01}, "neighbours": {"Pd1": "8 O at 2.32 Å [PdO₈ cube]", "Pd2": "4 O at 2.01 Å and 2 Pd at 2.80 and 2.87 Å [PdO₄ square, angles 84 to 96°]", "O": "4 Pd (3 at 2.01 and 1 at 2.32 Å)"}, "lowest_mixture_of_other_formulas": [{"formula": "PdO", "space_group": "P4_2/mmc", "share_of_atoms": 0.667, "formation_energy_eV_per_atom": -0.586, "structure_is_from": "the Materials Project"}, {"formula": "Pd2O3", "space_group": "Cmmm", "share_of_atoms": 0.333, "formation_energy_eV_per_atom": -0.51, "structure_is_from": "OQMD"}], "energy_above_that_mixture_meV_per_atom": 73}, "notes_on_the_results": {"notes": ["Through its 8 O, Pd1 shares edges with 12 Pd. Through its 4 O, Pd2 shares edges with 2 Pd, and corners with 8 Pd (Pd–O–Pd 119°)."]}, "run_times": {"relaxation_and_ground_state": ["The learned potential PET-MAD, first guess at the structure, which DFT may not use (15 atoms): 18 s on 4 vCPUs (Intel Xeon).", "r²SCAN single point, 17 runs (15 atoms): from 5 s (5×5×5 k-mesh, light settings) to 26 s (54 k-points, spin-polarised, light settings) on 4 vCPUs (AMD EPYC), summing to 3.4 min.", "r²SCAN single point, 6 runs (spin-polarised): from 5 s (15 atoms, 432 k-points) to 27 s (30 atoms, 216 k-points) on 16 vCPUs, summing to 92 s.", "r²SCAN relaxation (15 atoms, 250 k-points, spin-polarised, 5 steps): 16 s on 16 vCPUs (Intel Xeon).", "r²SCAN single point with band energies (15 atoms, 432 k-points, bands at 69 k-points, spin-polarised): 20 s on 16 vCPUs (Intel Xeon).", "Together these used 49 vCPU-minutes."]}}